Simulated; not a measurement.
{"formula": "Nd3CuGeS7", "space_group": "P6_3", "property": "surface energy and band edges", "of": {"face": "(0 0 0 1)", "terminations": ["S, with 3 Nd at 1.23 Å beneath it as cut", "Ge, with 3 S at 0.89 Å beneath it as cut"]}, "method": {"name": "r²SCAN on a slab", "program": "our DFT code"}, "notes": ["The cut isn't flat, but goes round some atoms.", "The cut breaks 10.0 Nd–S (2.96 to 3.19 Å) and 2.2 Ge–S (2.18 Å) bonds per nm², besides 1.1 Cu–Cu (2.93 Å) contacts, for the two new faces together.", "The slab's two sides differ, so its energy and stress are their means, and any pair of numbers is in the order of the terminations.", "The slab is bare and stoichiometric. A learned potential (PET-OMat) chose its cut.", "The remaining notes are on the crystal's structure and ground state.", "Nd is calculated as trivalent, with its 4f electrons held in the core, so their moment and levels are left out. Its PAW file is pslibrary's, regenerated with an added f projector that was set by agreement with VASP.", "r²SCAN puts Cu's and Ag's filled d levels too high, so such a compound's gap is typically 0.6 to 1.1 eV too narrow, and can close."], "caution": "Some of these results are doubtful; see the notes after them.", "structure": {"cell": {"a": 10.191, "c": 5.857}, "sites": [["Nd", "6c", 0.1276, 0.3567, 0], ["Cu", "2a", 0, 0, 0.4686], ["Ge", "2b", "1/3", "2/3", 0.5832], ["S", "2b", "1/3", "2/3", 0.2106], ["S", "6c", 0.0905, 0.2514, 0.4795], ["S", "6c", 0.1051, 0.5838, 0.7354]], "relaxed_in": "r²SCAN", "starting_structure": "a calculated one from the Materials Project", "slab": {"atoms": 72, "thickness_A": 17.6, "surface_cell": {"a": 10.19, "b": 10.19, "gamma": 120.0}}}, "values": {"mean_surface_energy_J_per_m2": null, "ionisation_energy_eV": null, "electron_affinity_eV": null}, "ground_state": {"method": "r²SCAN", "program": "our DFT code", "energy_above_hull_meV_per_atom": 0, "magnetic_order_without_4f_moments": "none"}, "notes_on_the_results": {"notes": ["As cut, the slab has an electric field inside, from a polar cut or from charge that passes between its sides, and it wasn't relaxed. Another termination of this face needn't have one. Such a field tilts a slab's levels, and makes its energy depend on its thickness. So its figures are unreliable, and none is given as a value."], "on_the_method": {"known_error": "None applies, since it gives no value."}}, "run_times": {"this_property": ["The learned potential PET-OMat, first guess at the structure, which DFT may not use (24 atoms): 10 s on 4 vCPUs (AMD EPYC).", "The learned potential PET-OMat, screening and relaxations of candidate slabs, 5 runs (at most 128 atoms): from 70 s (1 face) to 6.8 min (13 faces) on 16 vCPUs, summing to 14 min.", "Our DFT code, r²SCAN relaxation in a fixed cell, 6 runs (cell with vacuum): from 34 s (48 atoms, 6 k-points, 5 steps) to 62 s (72 atoms, 6 k-points, 5 steps) on 16 vCPUs (Intel Xeon), summing to 5.2 min.", "Our DFT code, r²SCAN single point, 23 runs: from 17 s (48 atoms, 6 k-points, cell with vacuum) to 32 min (120 atoms, 30 k-points, cell with vacuum) on 16 vCPUs, summing to 2.1 h.", "Our DFT code, r²SCAN single point, 7 runs: from 19 s (24 atoms, 20 k-points) to 1.7 min (48 atoms, 3 k-points, cell with vacuum) on 4 vCPUs (Intel Xeon), summing to 7.3 min.", "Our DFT code, r²SCAN single point with band energies, 3 runs (72 atoms, 8 k-points, bands at 18 k-points, cell with vacuum): 2.4 to 4.6 min each on 16 vCPUs (Intel Xeon), summing to 10 min.", "Our DFT code, r²SCAN single point with band energies, 2 runs (24 atoms, bands at 1 k-point): 14 s (16 k-points) and 30 s (36 k-points) on 4 vCPUs (Intel Xeon).", "Our DFT code, HSE06 single point with band energies (24 atoms, 36 k-points, bands at 3 k-points): 5.1 min on 16 vCPUs (Intel Xeon).", "Our DFT code, HSE06 single point, 3 runs (48 atoms, cell with vacuum): from 13 min (3 k-points) to 52 min (6 k-points) on 16 vCPUs (Intel Xeon), summing to 82 min.", "Together these used 66 vCPU-hours.", "These runs were for 9 cuts of its faces together."]}}